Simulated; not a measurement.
{"formula": "SrHfSi2O7", "space_group": "C2", "property": "Pockels effect", "method": {"name": "r²SCAN perturbation theory for χ⁽²⁾, the Raman tensors, the Born charges and the vibrations at Γ, in a clamped cell at 0 K and at low optical frequency", "program": "The DFT code, with our own scripts for combining those by Veithen, Gonze and Ghosez's formula", "known_error": "In our tests on ten bulk crystals with gaps over 1.5 eV in r²SCAN, a main entry was typically 16% from the measured one and 0.6 to 1.3 times it, but three or four times off against films of AlN and GaN, and other entries were rougher."}, "notes": ["r is in Voigt's notation, with x along a, y along b and z normal to both. Symmetry gives the entries that aren't listed, and all change sign in the inverted crystal.", "Each largest value is over all polarisations of the light and directions of the field. The field's sense, which isn't given, is the one that makes r positive, and its parts' signs follow that.", "A field E changes the refractive index n by −n³rE/2.", "The electrons' and the ions' parts are given for the six largest entries only.", "The values leave out spin–orbit coupling.", "The remaining notes are on the crystal's structure and ground state.", "The gap in r²SCAN is typically 20 to 30% too narrow, by our tests."], "structure": {"cell": {"a": 7.023, "b": 8.707, "c": 4.674, "beta": 100.18}, "sites": [["Sr", "2a", 0, 0, 0], ["Hf", "2a", 0, 0.5993, 0], ["Si", "4c", 0.2095, 0.2749, 0.4256], ["O", "2b", 0, 0.2101, 0.5], ["O", "4c", 0.1361, 0.7794, 0.276], ["O", "4c", 0.1737, 0.436, 0.2461], ["O", "4c", 0.2218, 0.6428, 0.7806]], "relaxed_in": "r²SCAN", "starting_structure": "a calculated one from the Open Quantum Materials Database"}, "values": {"largest_r_pm_per_V": 2.67, "largest_n3r_pm_per_V": 14.5, "largest_n3r_over_the_permittivity_along_the_field_pm_per_V": 1.13, "of_the_largest_r": {"light_polarised": "at θ = 44° from z and φ = 103° from x", "field": "at θ = 51° from z and φ = 167° from x", "electrons_part_pm_per_V": 0.5, "ions_part_pm_per_V": 2.17, "clamped_permittivity_along_the_field": 15.1, "vibrations_that_give_most": [{"frequency_cm-1": 54, "part_pm_per_V": 1.0, "kinetic_energy": "73% on Sr and 17% on Hf"}, {"frequency_cm-1": 246, "part_pm_per_V": 0.37, "kinetic_energy": "58% on O and 30% on Hf"}]}, "of_the_largest_n3r_over_the_permittivity": {"light_polarised": "at θ = 34° from z and φ = 180° from x", "field": "along b", "refractive_index": 1.744, "r_pm_per_V": 1.84, "electrons_part_pm_per_V": 0.57, "ions_part_pm_per_V": 1.27, "clamped_permittivity_along_the_field": 8.63, "vibrations_that_give_most": [{"frequency_cm-1": 210, "part_pm_per_V": 0.55, "kinetic_energy": "62% on O and 32% on Hf"}, {"frequency_cm-1": 890, "part_pm_per_V": 0.45, "kinetic_energy": "63% on O and 37% on Si"}]}, "r_pm_per_V": {"r41": 2.07, "r43": -1.59, "r32": -1.33, "r22": 0.93, "r52": 0.79, "r63": 0.61, "r12": -0.61, "r61": -0.09}, "electrons_parts_pm_per_V": {"r41": 0.41, "r43": -0.22, "r32": -0.24, "r22": 0.5, "r52": 0.41, "r63": 0.4}, "ions_parts_pm_per_V": {"r41": 1.66, "r43": -1.37, "r32": -1.09, "r22": 0.43, "r52": 0.38, "r63": 0.22}, "refractive_indices_for_light_polarised": {"at θ = 19° from z and φ = 180° from x": 1.741, "along b": 1.774, "at θ = 71° from z and φ = 0° from x": 1.788}}, "ground_state": {"method": "r²SCAN", "program": "dft", "energy_above_hull_meV_per_atom": 26, "magnetic_order": "none"}, "notes_on_the_results": {"notes": ["The electrons' response keeps r²SCAN's own gap, which is about 5.7 eV on its k-mesh, though a mesh can miss the band edges. The cell is clamped, as above its acoustic resonances, so the part that a piezoelectric strain adds is left out.", "The product n³r is largest for about the same light and field as r.", "The remaining notes are on the crystal's structure and ground state.", "The crystal lies 26 meV per atom above another structure of this formula, one from OQMD in space group P2_1/c."]}, "run_times": {"this_property": ["r²SCAN DFPT Raman tensors and χ⁽²⁾ with their ground state (11 atoms, 36 k-points, 80-point k-mesh for the density and further k-points of its own for the field's response): 64 s on 16 vCPUs (Intel Xeon).", "r²SCAN DFPT Γ-point phonons, permittivity and Born charges with their ground state (11 atoms, 75 k-points, further k-points of its own for the field's response): 23 s on 16 vCPUs (Intel Xeon).", "Together these used 23 vCPU-minutes."]}}